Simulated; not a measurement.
{"formula": "Sm3MnGaS7", "space_group": "P6_3", "property": "electronic permittivity and Born charges", "method": {"name": "HSE06 perturbation theory, with the ions held, on the structure from r²SCAN, in its magnetic order", "program": "our DFT code", "known_error": "In our tests of HSE06 on 15 magnetic insulators, beside four in which it gave no value or didn't finish, the electronic permittivity was typically 6% from the measured one, and no crystal's mean error was much over 10%, except in two compounds of Eu, whose values were 20 and 51% too high, but no tested crystal had 4f in the core."}, "notes": ["The indices and the reflectance, at normal incidence, hold well below the gap and above the vibrations, and the polarisability is by Clausius and Mossotti's relation. A single permittivity is a mean over directions, and the single index and the reflectance follow from the mean electronic permittivity. The principal indices are listed lowest first, and the birefringence is their spread.", "Tensors have x along a and y in the plane of a and b, and a Born tensor is that of the atom at its site's listed position, with a row for each direction of the field. An element's sites are numbered in the structure's order.", "The structure's stability wasn't tested in HSE06.", "The remaining notes are on the crystal's structure and ground state.", "Sm is calculated as trivalent, with its 4f electrons held in the core, so their moment and levels are left out. Its PAW file is pslibrary's, regenerated with an added f projector that was set by agreement with VASP.", "Sm's empty 4f level may really lie below the conduction band, and narrow the gap.", "r²SCAN can choose the wrong magnetic order, or give one to a crystal that really has none."], "caution": "Some of these results are doubtful; see the notes after them.", "structure": {"cell": {"a": 9.863, "c": 6.159}, "sites": [["Sm", "6c", 0.1511, 0.3781, 0], ["Mn", "2a", 0, 0, 0.31], ["Ga", "2b", "1/3", "2/3", 0.4223], ["S", "2b", "1/3", "2/3", 0.7868], ["S", "6c", 0.1, 0.2398, 0.5751], ["S", "6c", 0.0928, 0.5728, 0.2692]], "relaxed_in": "r²SCAN", "starting_structure": "a calculated one from the Materials Project"}, "values": {"electronic_permittivity": 6.5, "refractive_index": 2.55, "principal_refractive_indices": [2.535, 2.535, 2.578], "birefringence": 0.042, "reflectance_below_the_gap": 0.191, "electronic_polarisability_Å3_per_formula_unit": 40.1, "electronic_permittivity_tensor": [[6.43, 0, 0], [0, 6.43, 0], [0, 0, 6.64]], "born_charges_e": [{"site": "Sm", "mean": 4.1, "tensor": [[3.55, -0.12, 0.22], [-0.03, 4.95, 0.55], [0.17, -0.01, 3.79]]}, {"site": "Mn", "mean": 2.23, "tensor": [[1.95, -0.02, 0], [0.02, 1.95, 0], [0, 0, 2.81]]}, {"site": "Ga", "mean": 2.65, "tensor": [[2.44, 0.06, 0], [-0.06, 2.44, 0], [0, 0, 3.07]]}, {"site": "S1", "mean": -2.39, "tensor": [[-2.21, -0.02, 0], [0.02, -2.21, 0], [0, 0, -2.75]]}, {"site": "S2", "mean": -2.59, "tensor": [[-2.72, -0.03, 0.13], [-0.15, -2.24, -0.43], [0.08, -0.23, -2.81]]}, {"site": "S3", "mean": -2.34, "tensor": [[-2.59, 0.18, 0.22], [0.22, -2.39, -0.12], [0.39, -0.12, -2.03]]}]}, "ground_state": {"method": "r²SCAN", "program": "our DFT code", "energy_above_hull_meV_per_atom": 0, "magnetic_order_without_4f_moments": "antiferromagnetic"}, "notes_on_the_results": {"notes": ["The field's k-mesh was a little too coarse. So HSE06's response is corrected by half of the change that PBEsol+U shows from that mesh to a converged one, since HSE06's electronic permittivity changed by about that share in our tests. Uncorrected, the mean electronic permittivity is 6.39.", "The remaining notes are on the crystal's structure and ground state.", "Without a U, the gap in r²SCAN of a compound with moments on an open d shell can be several times too narrow."]}, "run_times": {"this_property": ["Our DFT code, HSE06 single point (24 atoms, 12 k-points, spin-polarised): 4.3 min on 16 vCPUs (AMD EPYC).", "Our DFT code, HSE06 DFPT permittivity and Born charges with their ground state (24 atoms, 12 k-points, spin-polarised): 19 min on 32 vCPUs (AMD EPYC).", "Our DFT code, PBEsol+U single point (24 atoms, 36 k-points, spin-polarised): 62 s on 4 vCPUs (AMD EPYC).", "Our DFT code, PBEsol+U single point (24 atoms, 96 k-points, spin-polarised): 33 s on 16 vCPUs (AMD EPYC).", "Our DFT code, PBEsol+U single point with band energies, 3 runs (24 atoms, 96 k-points, spin-polarised): from 69 s (bands at 51 k-points) to 1.7 min (bands at 97 k-points) on 16 vCPUs (AMD EPYC), summing to 4.0 min.", "Our DFT code, PBEsol+U DFPT permittivity and Born charges with their ground state (24 atoms, 12 k-points, spin-polarised): 90 s on 16 vCPUs (AMD EPYC).", "Our DFT code, PBEsol+U DFPT permittivity and Born charges with their ground state (24 atoms, 45 k-points, 288-point k-mesh for the field's response in a reduced basis, spin-polarised): 5.9 min on 32 vCPUs (Intel Xeon).", "Together these used 16 vCPU-hours."]}}